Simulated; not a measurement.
{"formula": "C34H18O20Sr5", "space_group": "P-1", "property": "vacancy", "of": {"defect": "H vacancy", "site": ["H", "2i", 0.3699, 0.6419, 0.3557], "charge": 0}, "method": {"name": "r²SCAN+rVV10 supercell, relaxed in a fixed cell", "program": "dft", "known_error": "In 25 pure metals the vacancy's energy was 0.3 eV from the measured one on average and up to 1.1 eV off, and five vacancies other than O's in compounds with a gap were 0.2 to 1.1 eV too low; no alloy or metallic compound was checked, and of magnetic compounds only two oxides, whose O vacancies were 0.3 and 0.9 eV too high."}, "notes": ["It is in a supercell of 154 atoms that repeats every 10.8 Å.", "In the compound the chemical potential of H is at most its element's, and wherever it is lower, the vacancy costs less by as much.", "Only the neutral defect was calculated, though in a crystal with a gap a charged one may cost less.", "An element's sites are numbered in the order in which the structure lists them.", "The remaining notes are on the crystal's structure and ground state.", "The gap in r²SCAN+rVV10 is typically 20 to 30% too narrow, by our tests."], "values": {"formation_energy_with_its_atom_put_in_its_element_eV": 1.83, "the_same_with_no_atom_moved_eV": 1.9, "element_as": "H₂ molecules", "change_of_net_moment_muB": 1.0}, "structure": {"cell": {"a": 6.954, "b": 10.148, "c": 12.322, "alpha": 91.33, "beta": 89.66, "gamma": 104.2}, "sites": [["Sr", "1a", 0, 0, 0], ["Sr", "2i", 0.1247, 0.3787, 0.1169], ["Sr", "2i", 0.4315, 0.7898, 0.0553], ["H", "2i", -0.0242, 0.1832, 0.6701], ["H", "2i", 0.0758, 0.3114, 0.4973], ["H", "2i", 0.1111, 0.8757, 0.6317], ["H", "2i", 0.1901, 0.1529, 0.3756], ["H", "2i", 0.2644, 0.8266, 0.4574], ["H", "2i", 0.3052, 0.5359, 0.5063], ["H", "2i", 0.3699, 0.6419, 0.3557], ["H", "2i", 0.4303, 0.641, 0.6842], ["H", "2i", 0.3846, 0.1855, 0.5471], ["C", "2i", 0.0724, 0.285, 0.6711], ["C", "2i", 0.0831, 0.2616, 0.8699], ["C", "2i", 0.1298, 0.3547, 0.5759], ["C", "2i", 0.1406, 0.344, 0.7714], ["C", "2i", 0.2594, 0.4827, 0.5807], ["C", "2i", 0.2649, 0.8706, 0.6285], ["C", "2i", 0.2681, 0.4745, 0.7765], ["C", "2i", 0.2797, 0.92, 0.8279], ["C", "2i", 0.2963, 0.5719, 0.2898], ["C", "2i", 0.31, 0.1015, 0.1758], ["C", "2i", 0.3273, 0.5507, 0.8817], ["C", "2i", 0.3288, 0.5417, 0.6803], ["C", "2i", 0.3508, 0.8426, 0.5315], ["C", "2i", 0.3418, 0.1439, 0.3763], ["C", "2i", 0.3757, 0.892, 0.7238], ["C", "2i", 0.4262, 0.1151, 0.2782], ["C", "2i", 0.4519, 0.1642, 0.4712], ["O", "2i", 0.0888, 0.8146, 0.1245], ["O", "2i", 0.1521, 0.1408, 0.1759], ["O", "2i", 0.1918, 0.5473, 0.9528], ["O", "2i", 0.1948, 0.457, 0.3138], ["O", "2i", 0.205, 0.8214, 0.8887], ["O", "2i", 0.2115, 0.2677, 0.9442], ["O", "2i", 0.2736, 0.0406, 0.848], ["O", "2i", 0.3235, 0.6153, 0.1938], ["O", "2i", 0.3738, 0.0515, 0.091], ["O", "2i", 0.5008, 0.6222, 0.8942]], "relaxed_in": "r²SCAN+rVV10", "starting_structure": "a measured one from the Crystallography Open Database"}, "ground_state": {"method": "r²SCAN+rVV10", "program": "dft", "energy_above_hull_meV_per_atom": 165, "magnetic_order": "none"}, "notes_on_the_results": {"notes": ["Of the sites that DFT relaxed, the cheapest is H7.", "Relaxing moves the nearest atom, C, by 0.04 Å outwards.", "The crystal's gap in r²SCAN+rVV10 is 3.79 eV, and the vacancy leaves 1.0 electrons in it, about 1.9 eV above the valence band.", "A learned potential (PET-OMat) gave DFT its first guess, and found no other low minimum by pushing the atoms around this vacancy. DFT also started from the undistorted crystal, and that gave the form that counts. Also relaxed: H7 from its first guess, 0.77 eV higher (its largest move is O's 1.38 Å and its highest filled level lies about 3.6 eV above the valence band). Further sites were relaxed only with that potential, which puts H4, H6, H9 and 2 more higher, though it can misrank them, but can't rule out H3, H1 and H8."]}, "run_times": {"this_property": ["Choice of a supercell: 1 s on 16 vCPUs (Intel Xeon).", "The learned potential PET-OMat, relaxations of a supercell with a vacancy (153 atoms, 9 defect positions): 10 min on 16 vCPUs (AMD EPYC).", "r²SCAN+rVV10 relaxation in a fixed cell, 5 runs (4 k-points): from 32 s (154 atoms, 5 steps) to 85 s (153 atoms, spin-polarised, 8 steps) on 16 vCPUs, summing to 4.7 min.", "r²SCAN+rVV10 single point, 9 runs: from 10 s (77 atoms, 8 k-points) to 2.2 min (153 atoms, 12 k-points, spin-polarised) on 16 vCPUs, summing to 8.7 min.", "Together these used 6.2 vCPU-hours.", "Its runs, timed or not, include those on the perfect crystal, but not any shared ones behind its element's energy."]}}